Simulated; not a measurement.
{"formula": "Sc4AuAlC2", "space_group": "P-6m2", "property": "magnetic moments under pressure", "method": {"name": "r²SCAN, from cells of slightly less and more volume with the shape and atoms relaxed, at 0 K", "program": "dft", "known_error": "In our tests of r²SCAN on three strongly magnetic metals, the net moment's fall with pressure was within 12% of the measured one in two of them, but three times too small in YFe₂, and in 29 crystals whose d ln m/d ln V was 1 or more, another meta-GGA found no magnetic order in half, and typically differed by a factor of two in the rest."}, "notes": ["The values leave out spin–orbit coupling."], "caution": "The crystal's structure or ground state is in some doubt; see the notes after the results.", "values": {"log_moment_slope_with_log_volume": 4.07, "hydrostatic_bulk_modulus_GPa": 99.5}, "structure": {"cell": {"a": 3.348, "c": 14.157}, "sites": [["Sc", "2g", 0, 0, 0.3275], ["Sc", "2h", "1/3", "2/3", 0.1548], ["Au", "1a", 0, 0, 0], ["Al", "1d", "1/3", "2/3", 0.5], ["C", "2i", "2/3", "1/3", 0.2377]], "relaxed_in": "r²SCAN", "starting_structure": "a calculated one from the Open Quantum Materials Database"}, "ground_state": {"method": "r²SCAN", "program": "dft", "energy_above_hull_meV_per_atom": 101, "magnetic_order": "ferromagnetic"}, "notes_on_the_results": {"notes": ["With 2% less and more volume (steps of 0.02 in ln V), and the shape and atoms relaxed, in the same magnetic order, the pressure changes by +2.07 and −1.91 GPa, which is a bulk modulus of 99.5 GPa. Each 1% of volume changes a by 0.31% and c by 0.39%.", "The integral of the spin density's size, which is 0.08 μB per atom, changes by −8.93% when squeezed and by +7.34% when stretched, so d ln m/d ln V is 4.07. The net moment changes by −0.050 and +0.043 μB per formula unit.", "The remaining notes are on the crystal's structure and ground state.", "DFT often gives a metal weak moments that the real one lacks, so this one's may not be real."]}, "run_times": {"this_property": ["r²SCAN relaxation in a fixed cell, 7 runs (8 atoms, 900 k-points, spin-polarised): from 18 s (2 steps) to 57 s (3 steps) on 16 vCPUs (Intel Xeon), summing to 4.4 min."]}}